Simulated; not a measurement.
{"formula": "KCrHfS4", "space_group": "Pm", "property": "refractive index and optical absorption", "method": {"name": "r²SCAN by independent particles, moved to HSE06's gap, without excitons, local fields, phonons or spin–orbit coupling", "program": "dft", "known_error": "We have no test on magnets, and in our tests on 54 other crystals with direct gaps over 1.2 eV, it missed the refractive index measured below the gap by 3% on average."}, "notes": ["In a magnet one shift for all transitions is crude, and those within an ion's own shell, which colour many such crystals, are missing.", "HSE06 can open a false gap in a magnetic chalcogenide, pnictide or intermetallic compound of V, Cr, Fe, Co or Ni that is really a metal, or make a real gap far too wide: in one of our tests three times the measured one.", "The onsets share the error of HSE06's gap. In our tests on 44 magnetic insulators of 3d metals, HSE06 missed the measured gap, mostly an edge of absorption, by 0.7 eV on average, and was usually too wide.", "The remaining notes are on the crystal's structure and ground state.", "r²SCAN can choose the wrong magnetic order, or give one to a crystal that really has none."], "caution": "The crystal's structure or ground state is in some doubt; see the notes after the results.", "values": {"refractive_index_at_long_wavelengths": 2.46, "electronic_permittivity": 6.03, "refractive_index_at_589_nm": 2.76, "refractive_index_at_589_nm_by_polarisation": {"perpendicular to the ab plane": 2.36, "along a": 2.89, "along b": 2.98}, "birefringence_at_long_wavelengths": 0.358, "birefringence_at_589_nm": 0.626, "abbe_number": null, "onset_of_direct_absorption_at_1_per_μm_eV": 2.41, "onset_above_band_gap_eV": 0.2, "onset_of_direct_absorption_at_10_per_μm_eV": 2.63, "direct_absorption_at_589_nm_per_μm": 0, "efficiency_of_an_ideal_solar_cell_0.5_μm_thick_by_direct_absorption_percent": 13.6}, "structure": {"cell": {"a": 6.121, "b": 3.641, "c": 7.86, "beta": 104.92}, "sites": [["K", "1a", 0, 0, 0], ["Cr", "1a", 0.1436, 0, 0.5064], ["Hf", "1b", 0.644, 0.5, 0.5029], ["S", "1a", 0.5324, 0, 0.6909], ["S", "1a", 0.7568, 0, 0.3166], ["S", "1b", 0.0514, 0.5, 0.6842], ["S", "1b", 0.2362, 0.5, 0.3271]], "relaxed_in": "r²SCAN", "starting_structure": "a guess, made by putting other elements into another crystal's structure, and relaxing or resizing it with learned potentials"}, "ground_state": {"method": "r²SCAN", "program": "dft", "energy_above_hull_meV_per_atom": 0, "magnetic_order": "antiferromagnetic"}, "notes_on_the_results": {"notes": ["Every transition is moved up by 0.53 eV, which makes the least direct gap 2.24 eV, as in HSE06. The band gap in HSE06 is 2.21 eV, and without phonons nothing is absorbed between the two.", "The transition across r²SCAN's least direct gap is weak: its Kane energy 2|p|²/m is 0.05 eV, as a mean over polarisations. The first transition at that point whose mean Kane energy is 1 eV or more lies 0.38 eV higher.", "Some polarisation reaches 1 per μm at 2.40 eV, and at 2.62 eV all of them do, a spread of 0.22 eV. The first polarisation lies along b and the last nearly perpendicular to the ab plane, 90° apart.", "Up to 9 eV, the mean ε₂, smoothed by 0.1 eV, has peaks of 5.8 at 3.6 eV, 6.4 at 4.3 eV, 5.3 at 5.3 eV and 6.1 at 6.3 eV.", "The mean index rises by 0.3879 from 656 to 486 nm, for an Abbe number of 4.5, which doesn't count, since the crystal absorbs at or near those wavelengths.", "Sunlight (AM1.5G) offers 10.4 mA/cm² above the band gap of 2.21 eV, of which a film 500 nm thick on a mirror, with no reflection at its front, absorbs 7.8. With only the radiative loss of a perfect absorber with that gap, a film's efficiency would be 13.6%.", "The remaining notes are on the crystal's structure and ground state.", "Without a U, the gap in r²SCAN of a compound with moments on an open d shell can be several times too narrow."]}, "run_times": {"this_property": ["HSE06 single point with band energies (14 atoms, 30 k-points, bands at 10 k-points, spin-polarised): 87 s on 16 vCPUs (Intel Xeon).", "r²SCAN single point with independent-particle optics (14 atoms, 120 k-points, 60-point k-mesh for the optics, 156 bands, k·p interpolation between the k-points, spin-polarised): 1.9 min on 16 vCPUs (Intel Xeon).", "r²SCAN single point with independent-particle optics (14 atoms, 120 k-points, 1 k-point for the optics, 45 empty bands, spin-polarised): 50 s on 16 vCPUs (Intel Xeon).", "Together these used 67 vCPU-minutes."]}}